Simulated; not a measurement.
{"material": "MoNi₄ on diamond(111)", "family": "contacts to diamond", "design": {"semiconductor": "diamond", "face": "(111)", "contact": "MoNi4", "termination": null}, "name": "MoNi₄ on diamond(111)", "semiconductor": "diamond", "semiconductor_face": "(111)", "contact": "MoNi4", "contact_structure": "relaxed from COD 1523776", "contact_space_group": "I4/m", "spin": "none, so any magnetic order is left out", "terminating_element": null, "segregated_element": null, "method": "Periodic cells of alternating semiconductor and contact, each with two interfaces and its own orientation of the contact, which takes the strain. The learned potential PET-MAD chose each cell's endings and arrangement. Our DFT code then relaxed all but the semiconductor's middle in r²SCAN (PAW, 480 eV). A barrier joins r²SCAN's Fermi level to the bulk's HSE06 band edges through the electrostatic potential in that middle, with spin–orbit coupling in the valence edge. It and the interface energy are means of the cell's two interfaces. The interface energy is against the bulk semiconductor and the strained contact, whose strain energy is the learned potential's, at the chemical potentials given, which are in the middle of any range that is left free, and against the pure element for any added atoms. That with no reservoir has each cell at the potentials that favour it least, of those that the two crystals allow. A relaxation has settled once its forces are under 0.12 eV/Å and the next step promises under 0.03 eV, or once they are under 0.35 eV/Å and two steps have gained under 0.03 eV.", "check_against_measurements": {"summary": "This method failed its comparison with measurements on such contacts. Against published hole barriers of 38 contacts on bare or terminated diamond, it was 0.62 eV off (root mean square), and 0.31 eV too high on average. The difference between two contacts or terminations was 0.66 eV off, which ties with the 0.67 eV of predicting none. Compounds and interface energies are unchecked. That comparison came before terminated faces were made to keep their order, and a rerun of most of those cases was no better. The calculated gap is 5.30 eV, against a measured 5.47 (as quoted by Baumann and Nemanich, Journal of Applied Physics 83, 2072, 1998). So these values are this method's, and aren't known to be a real contact's.", "properties": {}}, "notes": ["every interface is clean and at 0 K; the search lets the outer 3 to 4 Å of each crystal mix, which for a reactive metal can take up most or all of the contact, as that may be only 11 Å thick", "the search is short and can miss the lowest arrangement, and the barriers have no image lowering or band bending", "the k-mesh is shifted to leave out the zone's centre, so states at a band's very edge aren't sampled; a negative barrier means that the Fermi level lies in the band, and its size is rough", "VASP supplied the band edges' small steps from the k-mesh to the true extrema, and the spin–orbit shift"], "electron_barrier_eV": 4.41, "hole_barrier_eV": 0.89, "hse06_band_gap_eV": 5.3, "interface_energy_J_per_m2": 3.23, "interface_energy_with_no_reservoir_J_per_m2": 3.23, "values_are": "means over the cells", "cells_without_a_result": 0, "barrier_standard_error_eV": 0.1, "barrier_standard_error_is": "from the 0.14 eV by which such a contact's cells usually scatter", "chemical_potentials_against_the_elements_eV": {"C": 0.0, "Mo": -0.09, "Ni": -0.02}, "cells": [{"contact_face": "(121)", "contact_strains_percent": [0.5, -0.7], "area_angstrom2": 27.4, "formula": "C100Mo7Ni28", "electron_barrier_eV": 4.41, "hole_barrier_eV": 0.89, "interface_energy_J_per_m2": 3.21, "k_mesh": [6, 4, 1], "largest_force_eV_per_angstrom": 0.323, "relaxation_settled": true, "thickest_mixed_layer_angstrom": 0.0, "contact_atoms": 35, "contact_atoms_over_3.6_angstrom_from_the_semiconductors": 25, "structure_from_the_learned_potential": {"lattice_angstrom": [[0.0, 4.361, 0.0], [-6.294, -2.18, 0.0], [0.076, -1.35, 35.379]], "species": ["Ni", "Ni", "Ni", "Mo", "Ni", "Mo", "Ni", "Ni", "Ni", "Ni", "C", "C", "C", "C", "C", "C", "C", "C", "C", "C", "C", "C", "C", "C", "C", "C", "C", "C", "C", "C", "C", "C", "C", "C", "C", "C", "C", "C", "C", "C", "C", "C", "C", "C", "C", "C", "C", "C", "C", "C", "C", "C", "C", "C", "C", "C", "C", "C", "C", "C", "C", "C", "C", "C", "C", "C", "C", "C", "C", "C", "C", "C", "C", "C", "C", "C", "C", "C", "C", "C", "C", "C", "C", "C", "C", "C", "C", "C", "C", "C", "C", "C", "C", "C", "C", "C", "C", "C", "C", "C", "C", "C", "C", "C", "C", "C", "C", "C", "C", "C", "Ni", "Ni", "Ni", "Ni", "Mo", "Ni", "Mo", "Ni", "Ni", "Ni", "Ni", "Ni", "Mo", "Ni", "Ni", "Ni", "Ni", "Mo", "Ni", "Ni", "Ni", "Ni", "Mo", "Ni", "Ni"], "cartesian_positions_angstrom": [[-3.776, -0.769, -14.612], [-2.533, 1.458, -14.619], [-1.239, 3.582, -14.618], [-6.278, -0.769, -14.577], [-5.032, 1.417, -14.576], [-2.505, 0.006, -12.648], [-6.278, 2.083, -12.495], [-4.989, 0.024, -12.493], [-3.794, 2.185, -12.492], [-1.301, 2.192, -12.484], [-5.034, 0.004, -10.524], [-3.775, 2.183, -10.525], [-0.001, 4.368, -10.525], [-1.262, 2.177, -10.522], [-2.515, 0.001, -10.495], [-6.298, 0.731, -10.065], [-5.034, -1.451, -10.061], [-3.777, 0.73, -10.039], [-1.253, 0.73, -10.038], [-2.516, 2.903, -10.04], [-5.037, -1.454, -8.481], [0.002, 2.911, -8.484], [-3.772, 0.729, -8.473], [-1.249, 0.73, -8.473], [-2.516, 2.907, -8.478], [-1.256, 3.635, -7.974], [-3.778, -0.729, -7.972], [-5.033, 1.453, -7.974], [-6.289, -0.72, -7.973], [-2.511, 1.457, -7.968], [-1.258, 3.64, -6.428], [-3.776, -0.722, -6.426], [-2.517, 1.457, -6.425], [0.0, 1.459, -6.427], [-5.035, 1.46, -6.427], [-5.035, 0.004, -5.911], [-3.775, 2.186, -5.912], [-1.259, 2.187, -5.916], [-2.518, 0.005, -5.908], [0.0, 0.005, -5.91], [-5.04, 0.004, -4.371], [-3.78, 2.184, -4.371], [-2.521, 0.002, -4.368], [-1.265, 2.184, -4.379], [-6.3, 2.186, -4.37], [-5.04, -1.45, -3.854], [-2.52, 2.91, -3.852], [-3.781, 0.73, -3.853], [-0.008, 2.911, -3.855], [-1.263, 0.734, -3.854], [-5.036, -1.454, -2.313], [-2.518, 2.907, -2.313], [-3.777, 0.727, -2.313], [0.0, 2.907, -2.313], [-1.259, 0.727, -2.313], [-3.777, -0.727, -1.799], [-1.259, 3.634, -1.799], [-2.518, 1.454, -1.799], [-5.036, 1.454, -1.799], [0.0, 1.454, -1.799], [-3.777, -0.727, -0.257], [-1.259, 3.634, -0.257], [-2.518, 1.454, -0.257], [-5.036, 1.454, -0.257], [0.0, 1.454, -0.257], [-2.518, 0.0, 0.257], [0.0, 4.361, 0.257], [-1.259, 2.18, 0.257], [-3.777, 2.18, 0.257], [-5.036, 0.0, 0.257], [-2.518, 0.0, 1.799], [0.0, 4.361, 1.799], [-1.259, 2.18, 1.799], [-3.777, 2.18, 1.799], [-5.036, 0.0, 1.799], [-1.259, 0.727, 2.313], [-5.036, -1.454, 2.313], [0.0, 2.907, 2.313], [-2.518, 2.907, 2.313], [-3.777, 0.727, 2.313], [-1.255, 0.729, 3.856], [-5.034, -1.445, 3.854], [0.001, 2.917, 3.854], [-2.517, 2.911, 3.853], [-3.778, 0.732, 3.853], [-5.034, 1.462, 4.36], [-1.261, 3.638, 4.364], [-2.517, 1.457, 4.363], [-3.773, -0.722, 4.36], [-6.292, -0.718, 4.358], [-0.003, 1.455, 5.901], [-5.032, 1.46, 5.901], [-1.262, 3.628, 5.905], [-3.77, -0.731, 5.903], [-2.519, 1.454, 5.907], [-5.03, 0.0, 6.402], [-1.263, 2.176, 6.412], [-6.296, -2.18, 6.4], [-3.775, 2.179, 6.41], [-2.516, 0.002, 6.416], [-6.298, -2.178, 7.966], [-1.261, 2.172, 7.977], [-5.032, -0.003, 7.975], [-3.773, 2.179, 7.991], [-2.509, -0.002, 8.0], [-0.002, 2.907, 8.435], [-5.038, -1.461, 8.459], [-1.252, 0.727, 8.467], [-2.513, 2.9, 8.463], [-3.773, 0.725, 8.462], [-1.217, 0.712, 10.426], [-5.02, -1.46, 10.429], [-2.538, 2.998, 10.434], [-3.828, 0.698, 10.433], [-0.019, 2.895, 10.588], [-3.782, -0.699, 12.518], [-2.535, 1.487, 12.523], [-1.282, 3.678, 12.56], [-6.278, -0.741, 12.56], [-5.039, 1.484, 12.55], [-6.282, -2.16, 14.607], [-1.254, 2.217, 14.588], [-5.02, 0.031, 14.619], [-2.497, 0.041, 14.598], [-3.753, 2.228, 14.596], [-2.482, 2.956, 16.644], [-3.75, 0.787, 16.656], [-1.223, 0.775, 16.661], [-4.989, -1.419, 16.665], [-6.258, 0.775, 16.677], [-4.988, 1.503, 18.725], [-6.242, -0.672, 18.723], [-3.721, -0.662, 18.701], [-1.19, 3.692, 18.734], [-2.458, 1.53, 18.714]]}, "structure_relaxed_in_r2scan": {"lattice_angstrom": [[0.0, 4.361, 0.0], [-6.294, -2.18, 0.0], [0.11, -1.327, 35.372]], "species": ["Ni", "Ni", "Ni", "Mo", "Ni", "Mo", "Ni", "Ni", "Ni", "Ni", "C", "C", "C", "C", "C", "C", "C", "C", "C", "C", "C", "C", "C", "C", "C", "C", "C", "C", "C", "C", "C", "C", "C", "C", "C", "C", "C", "C", "C", "C", "C", "C", "C", "C", "C", "C", "C", "C", "C", "C", "C", "C", "C", "C", "C", "C", "C", "C", "C", "C", "C", "C", "C", "C", "C", "C", "C", "C", "C", "C", "C", "C", "C", "C", "C", "C", "C", "C", "C", "C", "C", "C", "C", "C", "C", "C", "C", "C", "C", "C", "C", "C", "C", "C", "C", "C", "C", "C", "C", "C", "C", "C", "C", "C", "C", "C", "C", "C", "C", "C", "Ni", "Ni", "Ni", "Ni", "Mo", "Ni", "Mo", "Ni", "Ni", "Ni", "Ni", "Ni", "Mo", "Ni", "Ni", "Ni", "Ni", "Mo", "Ni", "Ni", "Ni", "Ni", "Mo", "Ni", "Ni"], "cartesian_positions_angstrom": [[-3.797, -0.775, -14.604], [-2.554, 1.449, -14.61], [-1.255, 3.584, -14.606], [-6.305, -0.775, -14.598], [-5.037, 1.404, -14.559], [-2.515, -0.008, -12.644], [-6.279, 2.093, -12.509], [-5.008, -0.006, -12.507], [-3.777, 2.156, -12.495], [-1.313, 2.185, -12.504], [-5.034, 0.003, -10.538], [-3.772, 2.179, -10.532], [0.004, 4.369, -10.534], [-1.262, 2.179, -10.53], [-2.519, -0.006, -10.492], [-6.295, 0.729, -10.066], [-5.033, -1.448, -10.067], [-3.774, 0.727, -10.048], [-1.257, 0.725, -10.054], [-2.519, 2.907, -10.042], [-5.043, -1.452, -8.48], [-0.007, 2.909, -8.478], [-3.781, 0.735, -8.471], [-1.262, 0.733, -8.468], [-2.528, 2.909, -8.471], [-1.266, 3.637, -7.972], [-3.787, -0.719, -7.968], [-5.044, 1.457, -7.972], [-6.297, -0.722, -7.972], [-2.523, 1.459, -7.968], [-1.256, 3.64, -6.423], [-3.781, -0.726, -6.418], [-2.516, 1.459, -6.423], [-0.003, 1.465, -6.426], [-5.034, 1.455, -6.424], [-5.039, 0.005, -5.909], [-3.777, 2.18, -5.906], [-1.26, 2.187, -5.912], [-2.518, 0.005, -5.918], [0.003, 0.01, -5.919], [-5.035, 0.0, -4.365], [-3.773, 2.177, -4.362], [-2.512, 0.003, -4.37], [-1.256, 2.182, -4.369], [-6.291, 2.186, -4.37], [-5.029, -1.452, -3.854], [-2.514, 2.909, -3.858], [-3.775, 0.724, -3.856], [0.001, 2.91, -3.858], [-1.256, 0.732, -3.854], [-5.036, -1.454, -2.313], [-2.518, 2.907, -2.313], [-3.777, 0.727, -2.313], [0.0, 2.907, -2.313], [-1.259, 0.727, -2.313], [-3.777, -0.727, -1.799], [-1.259, 3.634, -1.799], [-2.518, 1.454, -1.799], [-5.036, 1.454, -1.799], [0.0, 1.454, -1.799], [-3.777, -0.727, -0.257], [-1.259, 3.634, -0.257], [-2.518, 1.454, -0.257], [-5.036, 1.454, -0.257], [0.0, 1.454, -0.257], [-2.518, 0.0, 0.257], [0.0, 4.361, 0.257], [-1.259, 2.18, 0.257], [-3.777, 2.18, 0.257], [-5.036, 0.0, 0.257], [-2.518, 0.0, 1.799], [0.0, 4.361, 1.799], [-1.259, 2.18, 1.799], [-3.777, 2.18, 1.799], [-5.036, 0.0, 1.799], [-1.259, 0.727, 2.313], [-5.036, -1.454, 2.313], [0.0, 2.907, 2.313], [-2.518, 2.907, 2.313], [-3.777, 0.727, 2.313], [-1.261, 0.725, 3.859], [-5.034, -1.456, 3.853], [0.002, 2.907, 3.855], [-2.522, 2.907, 3.859], [-3.778, 0.727, 3.855], [-5.035, 1.454, 4.365], [-1.258, 3.628, 4.37], [-2.521, 1.454, 4.373], [-3.781, -0.725, 4.366], [-6.292, -0.725, 4.367], [-0.003, 1.448, 5.917], [-5.033, 1.449, 5.912], [-1.26, 3.625, 5.922], [-3.775, -0.727, 5.914], [-2.526, 1.448, 5.922], [-5.036, -0.004, 6.415], [-1.267, 2.169, 6.421], [-6.292, -2.185, 6.414], [-3.78, 2.181, 6.424], [-2.517, -0.003, 6.429], [-6.296, -2.187, 7.982], [-1.26, 2.174, 8.003], [-5.04, -0.002, 7.992], [-3.777, 2.173, 8.009], [-2.521, -0.002, 8.014], [-0.0, 2.909, 8.432], [-5.042, -1.458, 8.467], [-1.255, 0.721, 8.47], [-2.519, 2.897, 8.471], [-3.781, 0.725, 8.478], [-1.209, 0.715, 10.444], [-5.04, -1.436, 10.432], [-2.538, 2.99, 10.447], [-3.809, 0.728, 10.446], [-0.01, 2.907, 10.583], [-3.785, -0.687, 12.497], [-2.517, 1.493, 12.537], [-1.272, 3.675, 12.546], [-6.267, -0.732, 12.55], [-5.025, 1.492, 12.543], [-6.271, -2.143, 14.6], [-1.239, 2.229, 14.589], [-5.007, 0.043, 14.615], [-2.49, 0.039, 14.589], [-3.746, 2.229, 14.589], [-2.473, 2.968, 16.645], [-3.734, 0.796, 16.658], [-1.212, 0.784, 16.655], [-4.984, -1.408, 16.653], [-6.245, 0.781, 16.666], [-4.97, 1.52, 18.722], [-6.227, -0.651, 18.721], [-3.709, -0.654, 18.696], [-1.183, 3.7, 18.722], [-2.445, 1.531, 18.71]]}}, {"contact_face": "(121)", "contact_strains_percent": [0.5, -0.7], "area_angstrom2": 27.4, "formula": "C100Mo7Ni28", "electron_barrier_eV": 4.41, "hole_barrier_eV": 0.88, "interface_energy_J_per_m2": 3.25, "rough_electron_barriers_at_the_semiconductors_upper_and_lower_faces_from_the_field_in_its_middle_eV": [4.47, 4.36], "k_mesh": [6, 4, 1], "largest_force_eV_per_angstrom": 0.198, "relaxation_settled": true, "thickest_mixed_layer_angstrom": 0.0, "contact_atoms": 35, "contact_atoms_over_3.6_angstrom_from_the_semiconductors": 25, "structure_from_the_learned_potential": {"lattice_angstrom": [[0.0, 4.361, 0.0], [-6.294, -2.18, 0.0], [-2.599, -1.554, 35.377]], "species": ["Ni", "Ni", "Ni", "Mo", "Ni", "Mo", "Ni", "Ni", "Ni", "Ni", "C", "C", "C", "C", "C", "C", "C", "C", "C", "C", "C", "C", "C", "C", "C", "C", "C", "C", "C", "C", "C", "C", "C", "C", "C", "C", "C", "C", "C", "C", "C", "C", "C", "C", "C", "C", "C", "C", "C", "C", "C", "C", "C", "C", "C", "C", "C", "C", "C", "C", "C", "C", "C", "C", "C", "C", "C", "C", "C", "C", "C", "C", "C", "C", "C", "C", "C", "C", "C", "C", "C", "C", "C", "C", "C", "C", "C", "C", "C", "C", "C", "C", "C", "C", "C", "C", "C", "C", "C", "C", "C", "C", "C", "C", "C", "C", "C", "C", "C", "C", "Ni", "Ni", "Ni", "Ni", "Mo", "Ni", "Mo", "Ni", "Ni", "Ni", "Ni", "Ni", "Mo", "Ni", "Ni", "Ni", "Ni", "Mo", "Ni", "Ni", "Ni", "Ni", "Mo", "Ni", "Ni"], "cartesian_positions_angstrom": [[-1.265, 0.754, -14.605], [-2.504, 2.887, -14.614], [-3.804, 0.769, -14.615], [-5.057, -1.424, -14.572], [-0.01, 2.931, -14.571], [-2.539, -0.019, -12.645], [-0.054, 4.327, -12.488], [-5.057, 0.086, -12.488], [-1.247, 2.164, -12.486], [-3.739, 2.156, -12.479], [-0.009, 0.001, -10.517], [-1.27, 2.174, -10.518], [-5.036, -0.001, -10.517], [-3.779, 2.178, -10.515], [-2.524, -0.001, -10.489], [-5.039, -1.456, -10.054], [-0.007, 2.903, -10.049], [-3.783, 0.726, -10.023], [-1.264, 0.725, -10.024], [-2.523, 2.903, -10.022], [-5.038, -1.45, -8.469], [-6.292, 0.732, -8.467], [-3.779, 0.728, -8.459], [-2.518, 2.902, -8.459], [-1.256, 0.731, -8.459], [-1.26, 3.634, -7.955], [-6.293, -0.721, -7.957], [-5.035, 1.457, -7.96], [-3.777, -0.728, -7.961], [-2.52, 1.452, -7.951], [-6.29, -0.722, -6.413], [-1.255, 3.637, -6.412], [-5.036, 1.457, -6.418], [-3.778, -0.731, -6.416], [-2.513, 1.452, -6.41], [-6.29, -2.176, -5.902], [-1.254, 2.183, -5.901], [-5.032, 0.004, -5.9], [-3.775, 2.176, -5.899], [-2.517, -0.002, -5.903], [-3.776, 2.176, -4.358], [-5.036, -0.002, -4.361], [-2.515, -0.004, -4.36], [0.002, 0.003, -4.365], [-1.251, 2.179, -4.362], [-5.034, -1.456, -3.85], [-2.513, 2.901, -3.852], [-3.776, 0.722, -3.85], [0.004, 2.912, -3.851], [-1.256, 0.727, -3.851], [-5.036, -1.454, -2.313], [-2.518, 2.907, -2.313], [-3.777, 0.727, -2.313], [0.0, 2.907, -2.313], [-1.259, 0.727, -2.313], [-3.777, -0.727, -1.799], [-1.259, 3.634, -1.799], [-2.518, 1.454, -1.799], [-5.036, 1.454, -1.799], [0.0, 1.454, -1.799], [-3.777, -0.727, -0.257], [-1.259, 3.634, -0.257], [-2.518, 1.454, -0.257], [-5.036, 1.454, -0.257], [0.0, 1.454, -0.257], [-2.518, 0.0, 0.257], [0.0, 4.361, 0.257], [-1.259, 2.18, 0.257], [-3.777, 2.18, 0.257], [-5.036, 0.0, 0.257], [-2.518, 0.0, 1.799], [0.0, 4.361, 1.799], [-1.259, 2.18, 1.799], [-3.777, 2.18, 1.799], [-5.036, 0.0, 1.799], [-1.259, 0.727, 2.313], [-5.036, -1.454, 2.313], [0.0, 2.907, 2.313], [-2.518, 2.907, 2.313], [-3.777, 0.727, 2.313], [-1.258, 0.73, 3.85], [-5.032, -1.452, 3.851], [0.002, 2.909, 3.852], [-2.514, 2.91, 3.85], [-3.77, 0.728, 3.854], [-5.031, 1.455, 4.364], [-2.514, 1.457, 4.368], [-1.255, 3.638, 4.365], [-6.292, -0.726, 4.369], [-3.774, -0.728, 4.368], [-1.258, 3.636, 5.906], [-3.78, -0.728, 5.915], [-2.52, 1.46, 5.91], [-5.036, 1.448, 5.911], [-6.294, -0.725, 5.916], [-6.291, -2.183, 6.414], [-2.521, 0.002, 6.407], [-1.26, 2.187, 6.415], [-5.035, -0.002, 6.424], [-3.779, 2.18, 6.42], [-2.521, -0.0, 7.97], [-6.29, -2.181, 7.977], [-1.255, 2.184, 7.977], [-5.035, 0.001, 8.005], [-3.777, 2.179, 7.999], [-1.259, 0.726, 8.433], [-6.294, 0.729, 8.461], [-5.037, -1.453, 8.464], [-3.773, 0.723, 8.468], [-2.515, 2.91, 8.459], [-0.045, 2.927, 10.426], [-2.535, 2.92, 10.43], [-3.734, 0.755, 10.435], [-5.023, -1.546, 10.436], [-1.248, 0.739, 10.589], [-3.779, 2.15, 12.516], [-5.024, -0.036, 12.525], [-6.28, 2.133, 12.561], [-1.28, 2.189, 12.562], [-2.523, -0.037, 12.554], [-1.281, 3.611, 14.609], [-0.013, 1.412, 14.59], [-2.543, 1.42, 14.621], [-5.065, 1.409, 14.601], [-3.811, -0.777, 14.598], [-5.082, -1.507, 16.647], [-3.812, 0.66, 16.658], [-0.047, 2.855, 16.662], [-2.574, 2.866, 16.668], [-1.307, 0.675, 16.678], [-2.577, -0.056, 18.728], [-1.322, 2.118, 18.726], [-3.845, 2.109, 18.703], [-0.08, 4.295, 18.738], [-5.107, -0.083, 18.715]]}, "structure_relaxed_in_r2scan": {"lattice_angstrom": [[0.0, 4.361, 0.0], [-6.294, -2.18, 0.0], [-2.582, -1.522, 35.366]], "species": ["Ni", "Ni", "Ni", "Mo", "Ni", "Mo", "Ni", "Ni", "Ni", "Ni", "C", "C", "C", "C", "C", "C", "C", "C", "C", "C", "C", "C", "C", "C", "C", "C", "C", "C", "C", "C", "C", "C", "C", "C", "C", "C", "C", "C", "C", "C", "C", "C", "C", "C", "C", "C", "C", "C", "C", "C", "C", "C", "C", "C", "C", "C", "C", "C", "C", "C", "C", "C", "C", "C", "C", "C", "C", "C", "C", "C", "C", "C", "C", "C", "C", "C", "C", "C", "C", "C", "C", "C", "C", "C", "C", "C", "C", "C", "C", "C", "C", "C", "C", "C", "C", "C", "C", "C", "C", "C", "C", "C", "C", "C", "C", "C", "C", "C", "C", "C", "Ni", "Ni", "Ni", "Ni", "Mo", "Ni", "Mo", "Ni", "Ni", "Ni", "Ni", "Ni", "Mo", "Ni", "Ni", "Ni", "Ni", "Mo", "Ni", "Ni", "Ni", "Ni", "Mo", "Ni", "Ni"], "cartesian_positions_angstrom": [[-1.284, 0.723, -14.591], [-2.517, 2.865, -14.603], [-3.821, 0.738, -14.598], [-5.068, -1.448, -14.587], [-0.043, 2.912, -14.557], [-2.581, -0.039, -12.632], [-0.066, 4.327, -12.507], [-5.098, 0.056, -12.511], [-1.301, 2.162, -12.487], [-3.761, 2.137, -12.505], [-0.012, -0.004, -10.536], [-1.271, 2.174, -10.526], [-5.044, -0.006, -10.53], [-3.782, 2.187, -10.526], [-2.52, 0.001, -10.488], [-5.048, -1.456, -10.071], [-0.009, 2.904, -10.06], [-3.786, 0.727, -10.057], [-1.265, 0.724, -10.037], [-2.522, 2.906, -10.04], [-5.033, -1.452, -8.48], [-6.294, 0.724, -8.476], [-3.778, 0.731, -8.471], [-2.516, 2.91, -8.469], [-1.258, 0.732, -8.47], [-1.256, 3.637, -7.969], [-6.292, -0.728, -7.971], [-5.037, 1.456, -7.974], [-3.776, -0.723, -7.972], [-2.518, 1.458, -7.966], [-6.29, -0.722, -6.422], [-1.255, 3.634, -6.421], [-5.03, 1.454, -6.422], [-3.77, -0.72, -6.42], [-2.518, 1.458, -6.419], [-6.289, -2.178, -5.914], [-1.256, 2.181, -5.907], [-5.031, 0.001, -5.909], [-3.776, 2.187, -5.909], [-2.511, 0.005, -5.909], [-3.775, 2.183, -4.365], [-5.031, 0.003, -4.365], [-2.513, 0.001, -4.365], [0.004, -0.001, -4.37], [-1.258, 2.18, -4.363], [-5.034, -1.451, -3.855], [-2.516, 2.909, -3.855], [-3.772, 0.729, -3.855], [0.002, 2.908, -3.855], [-1.253, 0.726, -3.855], [-5.036, -1.454, -2.313], [-2.518, 2.907, -2.313], [-3.777, 0.727, -2.313], [0.0, 2.907, -2.313], [-1.259, 0.727, -2.313], [-3.777, -0.727, -1.799], [-1.259, 3.634, -1.799], [-2.518, 1.454, -1.799], [-5.036, 1.454, -1.799], [0.0, 1.454, -1.799], [-3.777, -0.727, -0.257], [-1.259, 3.634, -0.257], [-2.518, 1.454, -0.257], [-5.036, 1.454, -0.257], [0.0, 1.454, -0.257], [-2.518, 0.0, 0.257], [0.0, 4.361, 0.257], [-1.259, 2.18, 0.257], [-3.777, 2.18, 0.257], [-5.036, 0.0, 0.257], [-2.518, 0.0, 1.799], [0.0, 4.361, 1.799], [-1.259, 2.18, 1.799], [-3.777, 2.18, 1.799], [-5.036, 0.0, 1.799], [-1.259, 0.727, 2.313], [-5.036, -1.454, 2.313], [0.0, 2.907, 2.313], [-2.518, 2.907, 2.313], [-3.777, 0.727, 2.313], [-1.257, 0.728, 3.858], [-5.032, -1.452, 3.856], [0.002, 2.908, 3.857], [-2.518, 2.908, 3.856], [-3.776, 0.726, 3.856], [-5.033, 1.455, 4.368], [-2.518, 1.454, 4.37], [-1.258, 3.634, 4.368], [-6.291, -0.726, 4.369], [-3.777, -0.726, 4.373], [-1.255, 3.635, 5.916], [-3.775, -0.727, 5.921], [-2.514, 1.453, 5.918], [-5.03, 1.456, 5.919], [-6.288, -0.727, 5.92], [-6.288, -2.181, 6.418], [-2.517, -0.002, 6.418], [-1.254, 2.182, 6.414], [-5.032, 0.004, 6.425], [-3.773, 2.182, 6.424], [-2.512, -0.007, 7.985], [-6.29, -2.179, 8.003], [-1.256, 2.179, 7.985], [-5.03, 0.004, 8.016], [-3.773, 2.178, 8.008], [-1.263, 0.724, 8.435], [-6.295, 0.722, 8.472], [-5.03, -1.447, 8.476], [-3.765, 0.724, 8.481], [-2.51, 2.905, 8.474], [-0.024, 2.944, 10.452], [-2.484, 2.919, 10.435], [-3.719, 0.754, 10.454], [-4.982, -1.516, 10.457], [-1.205, 0.758, 10.58], [-3.743, 2.168, 12.504], [-5.012, -0.014, 12.534], [-6.259, 2.161, 12.545], [-1.269, 2.214, 12.549], [-2.502, -0.004, 12.538], [-1.266, 3.617, 14.602], [-0.002, 1.424, 14.588], [-2.528, 1.431, 14.621], [-5.046, 1.435, 14.59], [-3.788, -0.751, 14.585], [-5.07, -1.496, 16.646], [-3.81, 0.674, 16.661], [-0.037, 2.868, 16.656], [-2.558, 2.882, 16.652], [-1.298, 0.691, 16.667], [-2.579, -0.054, 18.728], [-1.322, 2.121, 18.723], [-3.84, 2.125, 18.692], [-0.072, 4.312, 18.724], [-5.102, -0.061, 18.71]]}}], "run_times": ["structure search with the learned potential PET-MAD, 8 runs (116 to 234 atoms): 549 to 1,615 s each on 16 vCPUs (AMD EPYC, Intel Xeon).", "r²SCAN relaxation in our DFT code, 2 runs (135 atoms): 113 to 553 s each on 16 vCPUs (AMD EPYC, Intel Xeon).", "r²SCAN single point in our DFT code (135 atoms): 682 s on 16 vCPUs (Intel Xeon).", "r²SCAN single point in our DFT code (135 atoms): 78 s on 16 vCPUs (AMD EPYC)."]}